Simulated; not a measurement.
{"formula": "Ag2CuPTe4", "space_group": "I-4", "property": "electronic permittivity and Born charges", "method": {"name": "HSE06 perturbation theory, with the ions held, on the structure from r²SCAN+rVV10", "program": "dft", "known_error": "In our tests of HSE06 on 19 crystals without moments, the electronic permittivity was typically 2% from the measured one, and at worst 35% too low."}, "notes": ["HSE06, or a U, can also open a gap in a crystal that is really a metal, and an insulator's response then doesn't apply to it.", "The structure's stability wasn't tested in HSE06.", "The remaining notes are on the crystal's structure and ground state.", "The ground state's two gaps alone don't show whether spin–orbit coupling has inverted the bands.", "r²SCAN+rVV10 puts Cu's and Ag's filled d levels too high, so such a compound's gap is typically 0.6 to 1.1 eV too narrow, and can close."], "caution": "Some of these results are doubtful; see the notes after them.", "values": {"electronic_permittivity": null, "refractive_index": null, "principal_refractive_indices": null, "birefringence": null, "reflectance_below_the_gap": null, "electronic_polarisability_Å3_per_formula_unit": null, "electronic_permittivity_tensor": null, "born_charges_e": null}, "structure": {"cell": {"a": 6.273, "c": 11.466}, "sites": [["Ag", "2a", 0, 0, 0], ["Ag", "2c", 0, 0.5, 0.25], ["Cu", "2b", 0, 0, 0.5], ["P", "2d", 0, 0.5, 0.75], ["Te", "8g", 0.2169, 0.2558, 0.6222]], "relaxed_in": "r²SCAN+rVV10", "starting_structure": "a calculated one from the Alexandria database"}, "ground_state": {"method": "r²SCAN+rVV10", "program": "dft", "energy_above_hull_meV_per_atom": 88, "magnetic_order": "none"}, "notes_on_the_results": {"notes": ["The numbers that follow are only as calculated, and are too unsure to count as results. The response to a field didn't converge with the k-points of our usual mesh, and no finer one was run.", "Electronic permittivity ε∞, with the ions held: 9.98 in the plane of a and b and 10.72 along c, with a mean of 10.23. Well below the gap and above the vibrations, the mean gives a refractive index of 3.198, and the birefringence is 0.115, with the higher index for a field along c.", "Born charges in e, as means over directions: Ag1 +1.05, Ag2 +1.27 (principal values +1.04, +1.38 and +1.38), Cu +0.78 (principal values +0.55, +0.90 and +0.90), P +0.80, Te −0.97 (principal values −1.59, −0.84 and −0.49).", "The crystal has no gap in r²SCAN+rVV10, and a separate run found one of 0.48 eV in HSE06. Band gap in HSE06, with spin–orbit coupling: 0.34 eV, against 0.48 eV without it. With it the least direct gap is 0.35 eV.", "Where the gap without exact exchange is narrow or closed, as it is here, HSE06's electronic permittivity can be far off."]}, "run_times": {"this_property": ["HSE06 single point (8 atoms, 32 k-points): 20 s on 16 vCPUs (AMD EPYC).", "HSE06 DFPT permittivity and Born charges with their ground state (8 atoms, 32 k-points): 16 min on 16 vCPUs (AMD EPYC).", "Together these used 4.4 vCPU-hours."]}}